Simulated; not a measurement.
{"material": "amorphous SiO₂/largely crystalline HfO₂ with an oxide layer of 50% P and 50% Yb, at 3.6×10¹⁴ cations/cm²", "family": "thinner and thicker dipole layers between amorphous silica and largely crystalline hafnia", "design": {"dopant": "P", "codopant": "Yb", "share": 50, "cations": 4}, "added_cations_1e14_per_cm2": {"P": 1.81, "Yb": 1.81}, "method": "Learned potentials made this structure. NEP89 quenched the two films, and PET-MAD relaxed them, and then, with every mass set to 25 u, melted the middle of the stack at 5000 K, held it at 3200 K for 4.5 ps, cooled it to 1400 K in 9 ps and then to 100 K, and relaxed it. r²SCAN in VASP at 420 eV (PAW, Γ point, dipole correction) then relaxed it for up to 12 steps, towards 0.12 eV/Å. Atoms tagged 0 stayed where the potentials put them, and those tagged 2 moved as one body. A threshold shift is the vacuum step of a blank, which is the same stack with a layer of HfO₂, less this stack's. The learned potential is poor for open 4f shells, so it melted Lu in place of Yb, and only the DFT relaxation tells the two apart. There Yb is trivalent, with its 4f electrons held in the core, so their levels are left out of the gap. In trials with P alone, at eight cations a cell, no chain of bonds joined the silica to the hafnia in 3 of 16 cells. The shift of such a cell is that of two separate faces with the oxide between them, and not of a bonded gate stack. Our DFT code has no PAW file of Eu, Gd or Yb with 4f in the core, so VASP calculated these cells. The undoped ones are our DFT code's. The blank's layer has as many cations as this one. What HSE06 adds to the blank is taken from a blank with eight. No cell was tested for whether bonds still join the silica to the hafnia.", "check_against_measurements": "At this dose the method failed its check. With La, Al and Y, mean shifts from the blank were 0.165 V off, where predicting no shift gives 0.166, though the three came out in the measured order. From the stack with no layer, which wasn't the check's zero, they were 0.05 V off. The measured values were interpolated or scaled from other doses, and the other elements and quantities are unchecked at this one. No measured shift was compared for P. No measured shift was compared for Yb.", "limits": "There is no silicon channel, gate metal or fixed charge, and the layer was put at the interface by hand. The potentials have no explicit long-range electrostatics. PET-MAD's energies favour large dipoles more than r²SCAN's do, so it probably exaggerates differences between layers. The slab's free faces can set its gap. The melt's height is fixed by an assumed volume for each oxide, which the added thickness mostly repeats.", "note": "This is one small glass. Its step scatters from glass to glass by 0.6 to 1.2 V, depending on the layer, so only the mean of many is a prediction. A state's shares are of its weight inside VASP's PAW spheres, and another division would give other shares.", "zero_of_the_shifts": "The blank only adds HfO₂ to HfO₂, which should shift nothing, yet its vacuum step lies 0.21 ± 0.05 V from that of the stack with no layer, for an unknown cause. So the zero of these shifts is unsure by about that much, and those from the blank were mostly more negative than the measured ones. This layer's mean shift is negative from the blank and positive from the stack with no layer, so the calculation doesn't show which way it moves a threshold.", "threshold_shift_of_all_cells_V": {"mean": -0.205, "standard_error": 0.078, "cells": 126, "mean_from_the_stack_with_no_layer": 0.014}, "r2SCAN": {"vacuum_step_hafnia_less_silica_eV": -1.612, "slab_gap_eV": 4.026, "highest_filled_state_shares": {"O": 0.94, "Si": 0.0, "Hf": 0.02, "P": 0.01, "Yb": 0.03}, "lowest_empty_state_shares": {"O": 0.14, "Si": 0.0, "Hf": 0.86, "P": 0.0, "Yb": 0.0}, "threshold_shift_V": 0.201, "largest_force_left_eV_per_angstrom": 0.237, "dopants": {"P": {"effective_coordination_number": 3.78, "oxygen_bond_angstrom": 1.533, "share_of_its_oxygens_on_Si": 0.14, "share_of_its_oxygens_on_Hf": 0.29}, "Yb": {"effective_coordination_number": 5.28, "oxygen_bond_angstrom": 2.226, "share_of_its_oxygens_on_Si": 0.55, "share_of_its_oxygens_on_Hf": 0.55}}, "Si_O_Si_bridges": 44, "oxygens_on_one_Si": 8, "O_O_bonds": 0}, "structure_from_the_learned_potentials": {"cell_angstrom": [10.5, 10.5, 28.0], "elements": "O Si O Si O O Si Si O Si O Si O O O O Si O O O O Si Si O O O Si O O O O O Si O O O O Si O O O O Si O O Si Si Si O O O Si O O Si O O O O O O Si Si O O O O O Si Si Si Si O Hf O O Hf O O O Hf Hf O O O Hf O Hf O Hf O O Hf O O O O Hf O O O O O Hf Hf O O Hf Hf O O Hf Hf O Hf O O Hf O O O O O O O O Hf O Hf O Hf O O O O O O Hf O O O Hf Hf Hf O P O O O Yb O O O O Yb P", "tags": "001110000111110001010111100110010101011101101011111100110110000000000011112222222112121111212222121111112121222222222121111222211122121211112111111111111111", "positions_angstrom": [[10.264, 2.8, 5.305], [2.263, 7.018, 6.85], [4.94, 4.84, 12.533], [6.351, 0.889, 12.121], [3.86, 6.587, 10.805], [3.798, 2.827, 8.095], [10.419, 5.594, 7.345], [8.931, 3.667, 5.814], [3.517, 6.931, 5.847], [4.938, 6.418, 12.074], [3.913, 0.865, 9.739], [3.351, 2.367, 9.633], [7.966, 4.231, 11.511], [4.329, 8.823, 9.75], [2.628, 7.058, 8.43], [5.298, 7.05, 7.67], [6.586, 6.3, 8.263], [0.333, 0.217, 10.752], [7.691, 7.498, 8.328], [8.839, 6.435, 10.446], [1.378, 5.684, 6.666], [0.835, 1.595, 11.374], [6.091, 10.334, 14.869], [8.902, 2.488, 9.685], [1.822, 2.256, 10.266], [4.754, 1.205, 6.153], [3.985, 2.627, 6.49], [6.146, 0.098, 10.718], [1.071, 0.504, 15.291], [5.816, 10.239, 8.124], [1.142, 0.468, 5.936], [4.49, 7.412, 13.201], [9.658, 3.0, 8.375], [5.967, 0.274, 17.554], [2.437, 2.69, 5.942], [3.764, 5.366, 15.331], [10.167, 6.987, 8.122], [7.494, 5.68, 10.946], [3.934, 3.402, 10.727], [6.287, 10.239, 13.244], [7.506, 3.908, 5.028], [1.793, 8.462, 10.407], [5.068, 10.237, 9.594], [3.308, 9.922, 7.246], [10.199, 2.654, 11.826], [5.055, 7.336, 6.083], [0.621, 9.443, 9.818], [9.061, 7.444, 9.205], [6.509, 5.499, 9.652], [5.559, 1.337, 15.095], [9.631, 8.815, 9.777], [2.839, 4.075, 14.986], [1.452, 8.335, 6.342], [1.031, 9.946, 8.342], [3.156, 7.706, 9.853], [3.197, 3.259, 13.555], [5.306, 8.948, 5.86], [1.395, 7.271, 14.239], [6.555, 6.623, 11.851], [5.923, 6.235, 5.218], [10.247, 4.506, 8.528], [1.723, 9.815, 6.92], [6.281, 4.722, 5.789], [6.855, 5.044, 7.278], [4.933, 3.802, 5.861], [8.547, 2.899, 7.197], [9.44, 5.187, 6.124], [0.447, 2.175, 7.79], [0.943, 2.064, 6.221], [4.836, 10.209, 6.818], [4.33, 3.387, 12.31], [8.673, 2.791, 11.273], [3.385, 2.993, 16.145], [0.933, 9.6, 17.253], [0.798, 6.522, 22.909], [0.793, 8.964, 22.97], [9.548, 2.576, 22.548], [2.544, 6.571, 20.95], [4.294, 6.521, 22.907], [2.545, 1.324, 20.966], [2.544, 7.817, 22.539], [4.461, 4.347, 17.386], [1.258, 4.165, 15.356], [9.545, 9.296, 21.157], [4.71, 9.507, 15.494], [6.047, 2.576, 22.548], [8.06, 7.97, 18.712], [6.028, 1.711, 18.886], [2.69, 9.795, 13.935], [2.509, 6.793, 18.78], [6.042, 6.575, 20.949], [10.492, 8.456, 15.884], [0.797, 5.159, 21.432], [2.545, 4.042, 21.151], [7.796, 8.964, 22.972], [0.796, 3.721, 22.966], [7.819, 0.259, 19.285], [9.545, 7.82, 22.54], [9.403, 2.957, 17.216], [4.235, 7.917, 19.129], [6.17, 5.536, 17.269], [6.148, 3.069, 17.316], [4.165, 2.766, 18.8], [9.616, 6.744, 18.884], [4.295, 10.41, 21.448], [0.876, 0.204, 19.232], [9.548, 6.572, 20.953], [0.618, 4.266, 17.253], [7.797, 10.412, 21.45], [6.047, 4.046, 21.153], [7.797, 1.279, 22.925], [2.546, 2.574, 22.548], [0.795, 10.411, 21.449], [9.549, 4.042, 21.149], [7.799, 5.158, 21.43], [0.799, 1.277, 22.925], [4.294, 8.962, 22.968], [9.569, 1.529, 18.775], [4.297, 1.276, 22.924], [5.22, 2.037, 12.425], [4.412, 5.435, 19.209], [9.486, 5.518, 17.274], [0.998, 2.695, 18.529], [6.047, 9.3, 21.161], [7.799, 3.721, 22.963], [6.046, 1.328, 20.966], [6.045, 7.818, 22.539], [2.753, 0.316, 17.244], [7.649, 9.594, 17.504], [0.703, 7.989, 18.59], [4.295, 5.158, 21.431], [2.544, 9.297, 21.157], [7.797, 5.454, 19.32], [9.546, 1.323, 20.967], [2.725, 8.2, 17.066], [7.794, 6.524, 22.903], [4.248, 0.19, 19.37], [2.588, 1.519, 18.916], [0.737, 5.451, 19.308], [7.84, 2.748, 19.181], [4.295, 3.719, 22.964], [7.805, 4.152, 17.722], [4.375, 9.377, 17.705], [6.079, 6.829, 18.823], [9.319, 7.265, 13.929], [1.291, 10.407, 13.895], [7.773, 1.657, 11.977], [7.444, 9.81, 15.553], [0.189, 9.384, 13.524], [3.552, 1.036, 15.226], [1.403, 1.077, 12.858], [6.02, 8.251, 17.406], [2.482, 5.22, 17.559], [9.577, 10.5, 17.43], [3.386, 7.631, 14.846], [0.026, 7.922, 14.404]]}, "structure_after_r2SCAN": {"cell_angstrom": [10.5, 10.5, 28.0], "elements": "O Si O Si O O Si Si O Si O Si O O O O Si O O O O Si Si O O O Si O O O O O Si O O O O Si O O O O Si O O Si Si Si O O O Si O O Si O O O O O O Si Si O O O O O Si Si Si Si O Hf O O Hf O O O Hf Hf O O O Hf O Hf O Hf O O Hf O O O O Hf O O O O O Hf Hf O O Hf Hf O O Hf Hf O Hf O O Hf O O O O O O O O Hf O Hf O Hf O O O O O O Hf O O O Hf Hf Hf O P O O O Yb O O O O Yb P", "tags": "001110000111110001010111100110010101011101101011111100110110000000000011112222222112121111212222121111112121222222222121111222211122121211112111111111111111", "positions_angstrom": [[10.264, 2.8, 5.305], [2.263, 7.018, 6.85], [5.185, 4.919, 12.371], [6.518, 0.911, 12.051], [3.937, 6.582, 10.719], [3.798, 2.827, 8.095], [10.419, 5.594, 7.345], [8.931, 3.667, 5.814], [3.517, 6.931, 5.847], [5.047, 6.507, 11.958], [3.992, 0.906, 9.778], [3.403, 2.391, 9.633], [8.108, 4.321, 11.545], [4.329, 8.855, 9.757], [2.628, 7.058, 8.43], [5.298, 7.05, 7.67], [6.586, 6.3, 8.263], [0.465, 0.219, 10.833], [7.691, 7.498, 8.328], [8.918, 6.491, 10.431], [1.378, 5.684, 6.666], [0.966, 1.63, 11.383], [6.759, 10.765, 14.809], [8.958, 2.521, 9.715], [1.87, 2.294, 10.216], [4.754, 1.205, 6.153], [3.985, 2.627, 6.49], [6.23, 0.062, 10.706], [1.813, 0.866, 15.314], [5.816, 10.239, 8.124], [1.142, 0.468, 5.936], [4.529, 7.514, 13.048], [9.658, 3.0, 8.375], [6.847, 0.956, 17.431], [2.437, 2.69, 5.942], [4.643, 5.714, 15.277], [10.167, 6.987, 8.122], [7.584, 5.742, 10.938], [3.99, 3.424, 10.739], [6.642, 10.336, 13.233], [7.506, 3.908, 5.028], [1.803, 8.446, 10.402], [5.107, 10.247, 9.603], [3.308, 9.922, 7.246], [10.321, 2.678, 11.847], [5.055, 7.336, 6.083], [0.652, 9.466, 9.835], [9.079, 7.5, 9.185], [6.587, 5.492, 9.662], [6.242, 1.787, 14.896], [9.642, 8.881, 9.76], [3.6, 4.481, 15.059], [1.452, 8.335, 6.342], [1.031, 9.946, 8.342], [3.173, 7.718, 9.832], [3.705, 3.436, 13.709], [5.306, 8.948, 5.86], [1.983, 7.733, 14.881], [6.668, 6.776, 11.78], [5.923, 6.235, 5.218], [10.247, 4.506, 8.528], [1.723, 9.815, 6.92], [6.281, 4.722, 5.789], [6.855, 5.044, 7.278], [4.933, 3.802, 5.861], [8.547, 2.899, 7.197], [9.44, 5.187, 6.124], [0.447, 2.175, 7.79], [0.943, 2.064, 6.221], [4.836, 10.209, 6.818], [4.57, 3.456, 12.252], [8.803, 2.876, 11.291], [4.148, 3.448, 16.248], [1.751, 10.289, 17.352], [1.693, 7.289, 22.791], [1.688, 9.731, 22.852], [10.442, 3.343, 22.429], [3.439, 7.338, 20.832], [5.188, 7.288, 22.789], [3.44, 2.091, 20.848], [3.439, 8.584, 22.421], [5.336, 5.007, 17.312], [2.051, 4.736, 15.401], [10.439, 10.063, 21.039], [5.401, 9.998, 15.504], [6.942, 3.343, 22.43], [8.932, 8.721, 18.641], [6.926, 2.405, 18.762], [3.291, 10.131, 13.865], [3.403, 7.495, 18.709], [6.936, 7.342, 20.831], [10.926, 9.02, 16.296], [1.692, 5.925, 21.314], [3.44, 4.809, 21.032], [8.691, 9.731, 22.854], [1.69, 4.487, 22.848], [8.674, 1.004, 19.174], [10.44, 8.587, 22.422], [10.287, 3.704, 17.185], [5.121, 8.628, 19.065], [7.01, 6.236, 17.195], [7.033, 3.762, 17.207], [5.079, 3.489, 18.756], [10.491, 7.522, 18.769], [5.19, 11.177, 21.33], [1.763, 0.935, 19.145], [10.443, 7.339, 20.835], [1.474, 4.997, 17.285], [8.691, 11.179, 21.332], [6.942, 4.813, 21.035], [8.691, 2.045, 22.807], [3.44, 3.34, 22.43], [1.69, 11.177, 21.331], [10.444, 4.809, 21.03], [8.693, 5.925, 21.311], [1.693, 2.044, 22.807], [5.188, 9.729, 22.85], [10.422, 2.301, 18.7], [5.191, 2.043, 22.806], [5.34, 2.028, 12.354], [5.289, 6.16, 19.114], [10.361, 6.238, 17.23], [1.866, 3.419, 18.524], [6.941, 10.067, 21.042], [8.694, 4.488, 22.845], [6.941, 2.095, 20.848], [6.939, 8.585, 22.421], [3.578, 0.952, 17.202], [8.547, 10.294, 17.373], [1.617, 8.73, 18.699], [5.19, 5.925, 21.313], [3.439, 10.064, 21.039], [8.677, 6.203, 19.216], [10.441, 2.09, 20.849], [3.533, 8.867, 17.076], [8.688, 7.29, 22.785], [5.141, 0.937, 19.262], [3.498, 2.27, 18.78], [1.612, 6.184, 19.2], [8.697, 3.497, 19.084], [5.189, 4.486, 22.846], [8.67, 4.894, 17.625], [5.237, 10.063, 17.662], [6.962, 7.541, 18.728], [9.93, 7.537, 14.463], [1.874, 10.681, 13.946], [7.887, 1.74, 11.934], [8.192, 10.388, 15.422], [0.752, 9.624, 13.83], [4.228, 1.546, 15.116], [1.726, 1.24, 12.817], [6.903, 8.971, 17.36], [3.38, 5.929, 17.478], [10.431, 11.287, 17.38], [4.052, 8.139, 14.893], [0.574, 8.313, 14.892]]}, "run_times": ["melt and quench of 2 cells with the learned potential PET-MAD, 64 runs (156 atoms): 1,892 to 5,159 s each on 4 vCPUs (AMD EPYC, Intel Xeon).", "r²SCAN relaxation in VASP, 128 runs (156 atoms): 728 to 9,802 s each on 16 vCPUs (AMD EPYC, Intel Xeon).", "HSE06 single point in VASP, 4 runs (156 atoms): 1,035 to 1,265 s each on 16 vCPUs (AMD EPYC, Intel Xeon)."]}